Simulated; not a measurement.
{"what": "Decomposition of EtCpH in the gas", "formula": "C7H10", "abbreviations": {"EtCpH": "1-ethylcyclopentadiene, C7H10", "EtCp": "ethylcyclopentadienyl, C7H9"}, "about": "The first step by which one uncharged molecule falls into two, in the gas, which competes with atomic layer deposition. Routes of several steps, chains of radicals, reactions between molecules and those on surfaces weren't searched, and any of them can be far faster. The molecule is a precursor, a co-reactant or a possible by-product of a cycle that deposits a conductor, and may never have been made. Formulas show which atoms are joined, and no multiple bonds.", "method": {"program": "The DFT code, in Gaussian basis sets, with all electrons and scalar relativity (X2C), but for the values that are marked as in plane waves.", "search": "The learned potential OrbMol-v2 searched each species' shapes, conformers and spins. It also ranked the breaking of every bond outside a ring, and the usual eliminations, in which an atom or group moves through a ring of up to six to another that then leaves. It sought the saddles of up to six with low products. DFT followed the loss of each ligand from a metal, and what the potential found likeliest of the rest. Retro-ene steps, those that break two bonds of a ring, and most within one alkyl group weren't searched.", "structures": "The lowest few forms of each low spin, and the saddles, were relaxed in PBE0-D3(BJ), which also gave the harmonic vibrations. That used x2c-TZVPPall on C and H, and the energies' basis on other atoms.", "energies": "Single points on those structures, each with a search for lower electronic states, in x2c-TZVPPall (quadruple zeta from K on) with added diffuse functions, and with no counterpoise correction. Open shells are unrestricted, and so is a singlet where that lowers it. Each species has the spin that is lowest in ωB97M-V, which is the main method, and a saddle has the molecule's. ωB97M(2) is a double hybrid, which can fail badly for a partly filled d shell.", "CCSD(T)": "On restricted Hartree–Fock orbitals, in x2c-TZVPPall, plus MP2's change on going to x2c-QZVPPall with added diffuse functions. Hf to Hg instead have cc-pwCVTZ-PP and cc-pwCVQZ-PP, with core potentials. The valence is correlated, with any shells just under it. It isn't extrapolated to a complete basis.", "plane_waves": "Four functionals that are used on metals' surfaces are shown for comparison, and enter no rate. They are PAW single points on the same structures and spins, with 10 Å or more between periodic images, and cutoffs centred on 510 or 570 eV. RPBE has no dispersion, and optB88-vdW is close kin to rev-vdW-DF2, so their agreement shows little.", "thermal_terms": "An ideal gas of rigid rotors with unscaled harmonic vibrations, in one conformer. The entropy of modes under about 100 cm⁻¹ is damped by Grimme's formula. All the methods share these terms, and the spin–orbit shift.", "charges_and_bond_orders": "Intrinsic charges come from the DFT code's own form of intrinsic atomic orbitals, and bond orders are Wiberg–Mayer indices in similar orbitals.", "rates": "A channel with a saddle has transition-state theory's rate, with no tunnelling. One without is a rough ceiling, as no path was calculated: the equilibrium constant, times the rate at which its products would rejoin at every collision of hard spheres 5 Å across. That ceiling and kT/h cap every channel. A barrier to rejoining, a change of spin or the need to line up can make the real rate lower by powers of ten. Each is then slowed to 100 Pa of N2 by Lindemann and Hinshelwood's formula, with strong collisions and harmonic states. They're forward rates alone, and an error of 10 kJ/mol changes one 8-fold at 300 °C. The shared entropies' error can be tenfold too, and isn't in the spread."}, "check_against_measurements": "On 36 measured main-group bond enthalpies (nearly all to H, halogens or alkyls, and none of them to Ga or In), ωB97M-V is off by a mean of 10 kJ/mol (3.1%), and passes the marks that were set beforehand. A check on 9 measured activation energies (of β-hydride elimination from alkyls of B, Al and Ga, and of the decay of SiH4, Si2H6 and GeH4) missed its marks, as only 5 gave a saddle in PBE0. With ωB97M-V added for such saddles, 9 of the same cases give one, and ωB97M-V is off by a mean of 10 kJ/mol (6.3%), and most on Si2H6, whose saddle lies under its products. Its changes between like molecules are 83% off, and too few are clear for a verdict. Against 5 measured rates of silanes' and aluminium alkyls' eliminations at high pressure, the rates were off by a mean factor of 18.1 in ωB97M-V, 19.8 in PBE0-D3(BJ) and 86.0 in r²SCAN-D4. As free-energy barriers, in ωB97M-V, 8 differences between them of over 0.2 eV (0.68 on average) were 29% off, and 100% had the right sign. So ωB97M-V missed our pass mark (tenfold, with differences under 50% off and 85% right in sign). No transition metal's rate was checked, nor the slowing at low pressure.", "searched": {"starts_of_the_molecule": 24, "channels_ranked_by_the_learned_potential": 15, "saddles_sought": 2, "saddles_that_it_found": 2}, "doubts": ["A molecule with a ring or a multiple bond often falls apart fastest by a shift of hydrogen, a retro-ene step or its ring's opening, which the total lacks."], "channels": [{"reaction": "EtCpH → cyclo[C(CH2)CH2CHCHCH] + CH3", "how": "a covalent bond breaks", "products_less_the_molecule": {"enthalpy_at_298_K_kJ_per_mol": {"ωB97M-V": 293.3, "PBE0-D3(BJ)": 278.5, "r²SCAN-D4": 248.0, "ωB97M(2)": 299.3, "CCSD(T)": 290.7}, "agreement": "They agree on its sign, and span 51 kJ/mol, or 17% of ωB97M-V's.", "the_same_in_plane_waves": {"rev-vdW-DF2": 275.8, "r²SCAN+rVV10": 249.9, "optB88-vdW": 267.5, "RPBE": 242.9}, "PBE0-D3(BJ)_entropy_at_298_K_and_1_bar_J_per_mol_K": 165}, "ceiling_on_the_forward_rate_at_300_°C": {"log10_per_s_in_100_Pa_of_N2": {"ωB97M-V": -7.9, "PBE0-D3(BJ)": -6.5, "r²SCAN-D4": -3.8, "ωB97M(2)": -8.4, "CCSD(T)": -7.6}, "in_ωB97M-V": {"at_high_pressure": {"log10_per_s": -7.9, "Arrhenius_energy_kJ_per_mol": 296, "log10_of_the_prefactor_per_s": 19.1}, "log10_of_the_share_of_10_Pa_of_this_reactant_that_this_step_alone_would_split_at_equilibrium": -6.9}}}, {"reaction": "EtCpH → EtCp + H", "how": "a covalent bond breaks", "products_less_the_molecule": {"enthalpy_at_298_K_kJ_per_mol": {"ωB97M-V": 335.3, "PBE0-D3(BJ)": 323.5, "r²SCAN-D4": 317.5, "ωB97M(2)": 339.7, "CCSD(T)": 340.7}, "agreement": "They agree on its sign, and span 23 kJ/mol, or 7% of ωB97M-V's.", "the_same_in_plane_waves": {"rev-vdW-DF2": 332.8, "r²SCAN+rVV10": 317.7, "optB88-vdW": 329.1, "RPBE": 310.8}, "PBE0-D3(BJ)_entropy_at_298_K_and_1_bar_J_per_mol_K": 121}, "ceiling_on_the_forward_rate_at_300_°C": {"log10_per_s_in_100_Pa_of_N2": {"ωB97M-V": -13.6, "PBE0-D3(BJ)": -12.5, "r²SCAN-D4": -11.9, "ωB97M(2)": -14.0, "CCSD(T)": -14.0}, "in_ωB97M-V": {"at_high_pressure": {"log10_per_s": -13.6, "Arrhenius_energy_kJ_per_mol": 338, "log10_of_the_prefactor_per_s": 17.2}, "log10_of_the_share_of_10_Pa_of_this_reactant_that_this_step_alone_would_split_at_equilibrium": -10.0}}}, {"reaction": "EtCpH → cyclo[C(CHCH3)CHCHCHCH] + H2", "how": "H moves from C to H through a ring of 5 atoms, and the bond between that H and C breaks", "products_less_the_molecule": {"enthalpy_at_298_K_kJ_per_mol": {"ωB97M-V": 111.7, "PBE0-D3(BJ)": 115.0, "r²SCAN-D4": 100.0, "ωB97M(2)": 108.7, "CCSD(T)": 103.3}, "agreement": "They agree on its sign, and span 15 kJ/mol, or 13% of ωB97M-V's.", "the_same_in_plane_waves": {"rev-vdW-DF2": 86.6, "r²SCAN+rVV10": 101.1, "optB88-vdW": 82.8, "RPBE": 78.3}, "PBE0-D3(BJ)_entropy_at_298_K_and_1_bar_J_per_mol_K": 122}, "saddle": {"notes": "It's the lowest of 16 tries with the learned potential, refined in PBE0-D3(BJ). It was followed downhill to both sides in PBE0-D3(BJ).", "over_the_molecule": {"enthalpy_at_298_K_kJ_per_mol": {"ωB97M-V": 410.7, "PBE0-D3(BJ)": 381.1, "r²SCAN-D4": 363.0, "ωB97M(2)": 410.5, "CCSD(T)": 408.7}, "agreement": "They agree on its sign, and span 48 kJ/mol, or 12% of ωB97M-V's.", "the_same_in_plane_waves": {"rev-vdW-DF2": 341.9, "r²SCAN+rVV10": 363.6, "optB88-vdW": 347.7, "RPBE": 350.4}, "PBE0-D3(BJ)_entropy_at_298_K_and_1_bar_J_per_mol_K": 6}, "in_PBE0-D3(BJ)": {"imaginary_wavenumber_cm⁻¹": 2584, "breaking": [{"bond": "C–H", "length_Å": 1.642, "PBE0_order": 0.25}, {"bond": "C–H", "length_Å": 1.546, "PBE0_order": 0.38}], "forming": [{"bond": "H–H", "length_Å": 0.969, "PBE0_order": 0.45}], "atoms_Å": "C 0.000 0.000 0.000; H 0.183 0.330 -1.029; H -0.278 -1.053 -0.046; H 0.925 0.099 0.563; C -1.100 0.828 0.563; H -1.659 0.090 1.801; H -2.059 0.684 0.068; C -0.914 2.110 1.187; C 0.268 2.463 1.869; H 1.267 2.166 1.579; C -0.051 3.178 3.029; H 0.646 3.610 3.731; C -1.443 3.192 3.129; H -2.008 3.653 3.928; C -2.004 2.516 2.013; H -1.985 0.890 2.239; H -3.046 2.560 1.721"}}, "forward_rate_at_300_°C": {"log10_per_s_in_100_Pa_of_N2": {"ωB97M-V": -24.0, "PBE0-D3(BJ)": -21.3, "r²SCAN-D4": -19.7, "ωB97M(2)": -24.0, "CCSD(T)": -23.8}, "in_ωB97M-V": {"at_high_pressure": {"log10_per_s": -24.0, "Arrhenius_energy_kJ_per_mol": 417, "log10_of_the_prefactor_per_s": 14.0}, "log10_of_the_share_of_10_Pa_of_this_reactant_that_this_step_alone_would_split_at_equilibrium": -0.1}}}], "these_channels_together": {"conditions": "10 Pa of the vapour in 100 Pa of N2. In ωB97M-V at 300 °C the fastest is EtCpH → cyclo[C(CH2)CH2CHCHCH] + CH3, which has only a ceiling. It's for single molecules, with no oligomer counted.", "fastest_of_them_at_300_°C": "the same in every method", "log10_of_the_ceiling_on_the_forward_rate_per_s": {"100 °C": {"ωB97M-V": -22.3, "PBE0-D3(BJ)": -20.2, "r²SCAN-D4": -15.9, "ωB97M(2)": -23.1, "CCSD(T)": -21.9}, "200 °C": {"ωB97M-V": -13.6, "PBE0-D3(BJ)": -11.9, "r²SCAN-D4": -8.6, "ωB97M(2)": -14.2, "CCSD(T)": -13.3}, "300 °C": {"ωB97M-V": -7.9, "PBE0-D3(BJ)": -6.5, "r²SCAN-D4": -3.8, "ωB97M(2)": -8.4, "CCSD(T)": -7.6}, "400 °C": {"ωB97M-V": -3.9, "PBE0-D3(BJ)": -2.7, "r²SCAN-D4": -0.4, "ωB97M(2)": -4.3, "CCSD(T)": -3.7}}, "spread_across_methods_in_powers_of_ten": {"100 °C": 7.2, "200 °C": 5.7, "300 °C": 4.7, "400 °C": 4.0}, "°C_at_which_the_ceiling_on_the_forward_rate_reaches_0.01_per_s": {"ωB97M-V": 460, "PBE0-D3(BJ)": 425, "r²SCAN-D4": 350, "ωB97M(2)": 475, "CCSD(T)": 455}, "°C_at_which_EtCpH → cyclo[C(CH2)CH2CHCHCH] + CH3_alone_would_split_1%_of_10_Pa_of_its_reactant_at_equilibrium": {"ωB97M-V": 625, "PBE0-D3(BJ)": 580, "r²SCAN-D4": 490, "ωB97M(2)": 645, "CCSD(T)": 620}}, "species": [{"species": "EtCpH", "spin_in_ωB97M-V": "singlet", "in_PBE0-D3(BJ)": {"bond_lengths_Å": {"C–H": [1.08, 1.09, 1.1], "C–C": [1.34, 1.35, 1.46, 1.49, 1.5, 1.52]}, "dipole_moment_D": 0.83, "highest_filled_level_eV": -6.03, "orbital_gap_eV": 5.59, "zero_point_energy_kJ_per_mol": 392.3, "entropy_at_298_K_J_per_mol_K": 339, "atoms_Å": "C 0.000 0.000 0.000; H 0.447 0.802 -0.591; H -0.237 -0.822 -0.676; H 0.754 -0.353 0.706; C -1.243 0.483 0.725; H -1.697 -0.353 1.271; H -2.001 0.786 -0.008; C -1.008 1.608 1.671; C 0.143 2.242 1.961; H 1.113 2.023 1.536; C -0.108 3.287 2.950; H 0.651 3.944 3.353; C -1.410 3.296 3.268; H -1.903 3.953 3.969; C -2.104 2.230 2.484; H -2.590 1.493 3.135; H -2.897 2.638 1.847"}}, {"species": "cyclo[C(CH2)CH2CHCHCH]", "spin_in_ωB97M-V": "doublet", "in_PBE0-D3(BJ)": {"bond_lengths_Å": {"C–H": [1.08, 1.09], "C–C": [1.36, 1.41, 1.42, 1.49, 1.51]}, "atoms_Å": "C 0.000 0.000 0.000; H -0.232 -0.864 -0.609; H 1.005 0.077 0.396; C -0.937 0.946 0.254; C -2.280 0.971 -0.197; H -2.733 0.211 -0.819; C -2.925 2.130 0.288; H -3.956 2.388 0.088; C -2.061 2.871 1.042; H -2.284 3.806 1.536; C -0.732 2.192 1.088; H -0.432 1.943 2.112; H 0.066 2.821 0.679"}}, {"species": "CH3", "spin_in_ωB97M-V": "doublet", "in_PBE0-D3(BJ)": {"bond_lengths_Å": {"C–H": [1.08]}, "atoms_Å": "C 0.000 0.000 0.000; H 0.208 0.568 0.894; H -0.318 -1.029 0.076; H 0.110 0.460 -0.970"}}, {"species": "EtCp", "spin_in_ωB97M-V": "doublet", "in_PBE0-D3(BJ)": {"bond_lengths_Å": {"C–H": [1.08, 1.09, 1.1], "C–C": [1.35, 1.39, 1.4, 1.46, 1.48, 1.52]}, "atoms_Å": "C 0.000 0.000 0.000; H -0.843 0.594 -0.357; H 0.036 -0.917 -0.590; H 0.913 0.562 -0.199; C -0.134 -0.306 1.480; H -0.119 0.625 2.061; H 0.746 -0.861 1.832; C -1.345 -1.070 1.862; C -1.663 -1.466 3.232; H -1.051 -1.243 4.094; C -2.834 -2.144 3.212; H -3.352 -2.575 4.056; C -3.292 -2.197 1.829; H -4.203 -2.675 1.494; C -2.373 -1.539 1.029; H -2.433 -1.409 -0.040"}}, {"species": "H", "spin_in_ωB97M-V": "doublet"}, {"species": "cyclo[C(CHCH3)CHCHCHCH]", "spin_in_ωB97M-V": "singlet", "in_PBE0-D3(BJ)": {"bond_lengths_Å": {"C–H": [1.08, 1.09], "C–C": [1.34, 1.35, 1.46, 1.48]}, "atoms_Å": "C 0.000 0.000 0.000; H 0.924 0.584 -0.052; H 0.003 -0.569 0.928; H -0.818 0.726 0.040; C -0.133 -0.866 -1.195; H -0.143 -0.359 -2.157; C -0.243 -2.204 -1.204; C -0.375 -3.030 -2.403; H -0.398 -2.643 -3.411; C -0.459 -4.318 -2.015; H -0.565 -5.178 -2.662; C -0.385 -4.376 -0.557; H -0.427 -5.286 0.025; C -0.256 -3.124 -0.069; H -0.177 -2.843 0.970"}}, {"species": "H2", "spin_in_ωB97M-V": "singlet", "in_PBE0-D3(BJ)": {"bond_lengths_Å": {"H–H": [0.74]}, "atoms_Å": "H 0.000 0.000 0.000; H -0.017 0.678 -0.309"}}], "relaxed_again_in_plane_waves": {"method": "From the same search, relaxed in rev-vdW-DF2 with the spin held, and with vibrations by finite differences. Its entropy is harmonic, at 1 bar, with softer modes raised to 50 cm⁻¹.", "species": [{"species": "EtCpH", "in_rev-vdW-DF2": {"spin": "singlet", "entropy_at_298_K_J_per_mol_K": 345, "wavenumbers_cm⁻¹_(imaginary_as_negative)": "72 184 205 267 357 401 512 612 658 739 805 841 863 876 915 939 970 998 1046 1046 1089 1101 1129 1226 1247 1255 1323 1353 1358 1367 1421 1448 1458 1526 1602 2897 2910 2922 2945 2947 3010 3017 3102 3116 3134"}}]}, "run_times": ["search over shapes, conformers and spins, with the learned potential OrbMol-v2, 6 runs (2 to 17 atoms): 13 to 68 s each on 4 vCPUs (AMD EPYC, Intel Xeon).", "rev-vdW-DF2 relaxations and vibrations in plane waves, in the DFT code (17 atoms): 937 s on 8 vCPUs (AMD EPYC).", "single points in four functionals in plane waves, in the DFT code, 9 runs (1 to 17 atoms): 44 to 262 s each on 8 vCPUs (AMD EPYC).", "PBE0-D3(BJ) relaxations and vibrations, in the DFT code, 2 runs (16 to 17 atoms): 55 to 66 s each on 8 vCPUs (AMD EPYC).", "single points in four functionals, with PBE0's charges and bond orders, in the DFT code, 3 runs (16 to 17 atoms): 60 to 96 s each on 8 vCPUs (AMD EPYC).", "survey of the ways to fall apart, with the learned potential OrbMol-v2 (17 atoms): 54 s on 4 vCPUs (AMD EPYC).", "CCSD(T) in a triple-zeta basis, and MP2 in a quadruple-zeta one, in the DFT code, 5 runs (13 to 17 atoms): 42 to 427 s each on 16 vCPUs (AMD EPYC).", "PBE0-D3(BJ) relaxations and vibrations, in the DFT code, 5 runs (1 to 15 atoms): 3 to 70 s each on 4 vCPUs (AMD EPYC).", "single points in four functionals, with PBE0's charges and bond orders, in the DFT code, 5 runs (1 to 15 atoms): 4 to 59 s each on 4 vCPUs (AMD EPYC).", "CCSD(T) in a triple-zeta basis, and MP2 in a quadruple-zeta one, in the DFT code, 3 runs (1 to 4 atoms): 2 to 4 s each on 4 vCPUs (AMD EPYC).", "search for a saddle point, with the learned potential OrbMol-v2, 2 runs (17 atoms): 248 to 317 s each on 4 vCPUs (AMD EPYC).", "PBE0-D3(BJ) saddle search and vibrations, in the DFT code (17 atoms): 149 s on 8 vCPUs (AMD EPYC)."]}